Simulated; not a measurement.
{"material": "rutile TiO₂ with 4 Zn for Ti and 8 Ta for Ti in 12 formula units, in the lowest arrangement found, stress-free", "wanted": "its energy against competing phases", "series": ["rutile TiO₂ with n times 1 Zn for Ti and 2 Ta for Ti, in the lowest arrangement found, stress-free: the share changes", "rutile TiO₂ with 4 M for Ti and 8 Ta for Ti in 12 formula units, in the lowest arrangement found, stress-free: M changes", "rutile TiO₂ with 4 Zn for Ti and 8 M for Ti in 12 formula units, in the lowest arrangement found, stress-free: M changes", "rutile TiO₂ with 4 Zn for Ti in 12 formula units, made neutral, in the lowest arrangement found, stress-free: what makes it neutral changes"], "method": "Plane-wave PAW DFT in VASP 6.6.1 (a patched build, r10), at 0 K and without spin, in a neutral periodic cell, Zn₄Ta₈O₂₄. It has a cutoff of 600 eV, mostly the GW potentials, a correction for Pulay stress, and 8 k-points, moved a quarter of a step off Γ. The learned potential PET-MAD relaxed all 28 distinct arrangements of the added and missing atoms. It then searched for distortions from 202 shaken starts, and PBEsol relaxed its lowest minimum. The arrangements had two searches, of which the second and longer favoured symmetric ones, and replaced the first only if PBEsol put it 3 meV per formula unit lower. As the cell repeats, its added Ta and Zn atoms form an endless network of sites under 4.7 Å apart. Each functional relaxed the atoms and the lattice itself, and went on downhill wherever a vibration at Γ was unstable, alone or with a strain, whose stiffness was taken from the learned potential. So only distortions with this cell's period were tried. Each other phase has its own search and relaxations, in a cell and on a k-mesh of its own. The α-PbO₂-type cell had no test of its vibrations in DFT. HSE06's energies are for the r²SCAN+rVV10 structures, as PBEsol's on a fine k-mesh plus the hybrid's change from it on a coarse one.", "definitions": "A formula unit is that of the undoped host, TiO₂, with its share of any added or missing atoms. Energies have no zero-point or thermal part, and no surfaces. A cell's framework is the bonds of the cations on Ti's sites, up to 1.3 times each one's mean length. The cell counts as its phase while it keeps most of the ideal framework's bonds, gains few others, and keeps roughly its shape, so it may be tilted, distorted, or rebuilt around a dopant. Coordinations are Hoppe's effective ones.", "known_errors": ["Against measurements, where the first method is judged by marks that were set beforehand.", "The enthalpy from undoped rutile to anatase, brookite and α-PbO₂-type TiO₂, in r²SCAN+rVV10, PBEsol, the LDA and HSE06: 3 changes are off by 169%, 287%, 240% and 305% of their mean size (mark 50%); the sign is right in 0, 0, 0 and 0 of 3 (mark 100%). That misses.", "Every method here puts undoped anatase, brookite and α-PbO₂-type TiO₂ below rutile, though all three are measured to lie above it.", "In four cases, finer k-meshes moved these energies by up to 1.5 meV per formula unit (6% of that difference), and HSE06's by up to 4 meV (1% of that one).", "A doped cell is one arrangement, and not an average over them. So the arrangement, and the cell's shape, can decide the sign of a change, and of a trend with the share.", "The learned potential slightly favours polar forms. Of the first 135 cells that were searched again from another seed, two ended lower, by 1 and 4 meV per formula unit. "], "the anatase phase's energy over the rutile one's, in meV per formula unit": {"r²SCAN+rVV10": 137.0, "PBEsol": 65.2, "LDA": 106.7, "HSE06": 29.4, "methods_agree_on_the_sign": "yes"}, "the α-PbO₂-type phase's energy over the rutile one's, in meV per formula unit": {"r²SCAN+rVV10": 20.3, "PBEsol": 24.0, "LDA": 19.1, "HSE06": 31.6, "methods_agree_on_the_sign": "yes"}, "changes": {"from": "rutile TiO₂, stress-free", "the anatase phase's energy over the rutile one's, in meV per formula unit": {"r²SCAN+rVV10": 141.3, "PBEsol": 128.0, "LDA": 141.3, "HSE06": 120.7, "methods_agree_on_the_sign": "yes"}, "the α-PbO₂-type phase's energy over the rutile one's, in meV per formula unit": {"r²SCAN+rVV10": 46.9, "PBEsol": 46.4, "LDA": 47.6, "HSE06": 37.8, "methods_agree_on_the_sign": "yes"}}, "each_phase_in_r²SCAN+rVV10": {"rutile": {"space_group": "P4_2/mnm", "a_b_c_A": [4.726, 4.726, 3.061], "volume_per_formula_unit_A3": 34.19, "mean_bond_A_and_coordination": {"Ta": [1.983, 6.0], "Zn": [2.103, 6.0]}, "framework's_bonds": {"ideal": 72, "lost": 0, "new": 0}, "largest_shift_from_an_ideal_site_A": 0.11, "HSE06_gap_eV": 4.52}, "anatase": {"space_group": "P-1", "a_b_c_A": [3.857, 3.876, 10.206], "volume_per_formula_unit_A3": 38.13, "mean_bond_A_and_coordination": {"Ta": [1.97, 5.7], "Zn": [2.067, 5.3]}, "framework's_bonds": {"ideal": 72, "lost": 0, "new": 0}, "largest_shift_from_an_ideal_site_A": 0.29, "HSE06_gap_eV": 4.41}, "α-PbO₂-type": {"space_group": "P-1", "a_b_c_A": [4.692, 5.69, 5.059], "volume_per_formula_unit_A3": 33.76, "mean_bond_A_and_coordination": {"Ta": [1.967, 5.5], "Zn": [2.087, 5.7]}, "framework's_bonds": {"ideal": 72, "lost": 0, "new": 0}, "largest_shift_from_an_ideal_site_A": 0.16, "HSE06_gap_eV": 4.66}}, "run_times": ["a search with the learned potential PET-MAD, 3 runs (36 atoms): 162 to 298 s each on 16 vCPUs (AMD EPYC, Intel Xeon).", "a search with the learned potential PET-MAD, 3 runs (36 atoms): 237 to 354 s each on 32 vCPUs (AMD EPYC).", "PBEsol relaxation in VASP, 13 runs (36 atoms): 231 to 753 s each on 32 vCPUs (AMD EPYC, Intel Xeon).", "PBEsol forces on displaced atoms in VASP, 13 runs (36 atoms): 798 to 2,038 s each on 32 vCPUs (AMD EPYC, Intel Xeon).", "r²SCAN+rVV10 relaxation in VASP, 4 runs (36 atoms): 1,125 to 1,626 s each on 32 vCPUs (AMD EPYC, Intel Xeon).", "PBEsol permittivity and Born charges by perturbation theory in VASP, 3 runs (36 atoms): 1,079 to 2,804 s each on 32 vCPUs (AMD EPYC, Intel Xeon).", "r²SCAN+rVV10 forces on displaced atoms in VASP, 10 runs (36 atoms): 777 to 2,208 s each on 32 vCPUs (AMD EPYC, Intel Xeon).", "r²SCAN+rVV10 forces on a crystal that slides across the grid in VASP, 5 runs (36 atoms): 633 to 2,216 s each on 16 vCPUs (AMD EPYC, Intel Xeon).", "r²SCAN+rVV10 relaxation under constant forces in VASP (36 atoms): 733 s on 32 vCPUs (AMD EPYC).", "r²SCAN+rVV10 levels on a fine mesh in VASP (36 atoms): 919 s on 32 vCPUs (AMD EPYC).", "PBEsol relaxation under constant forces in VASP (36 atoms): 241 s on 32 vCPUs (AMD EPYC).", "PBEsol levels on a fine mesh in VASP, 4 runs (36 atoms): 343 to 771 s each on 32 vCPUs (AMD EPYC, Intel Xeon).", "LDA relaxation in VASP, 3 runs (36 atoms): 296 to 1,197 s each on 32 vCPUs (AMD EPYC, Intel Xeon).", "LDA forces on displaced atoms in VASP, 4 runs (36 atoms): 334 to 1,164 s each on 32 vCPUs (AMD EPYC, Intel Xeon).", "LDA permittivity and Born charges by perturbation theory in VASP (36 atoms): 1,161 s on 32 vCPUs (AMD EPYC).", "LDA relaxation under constant forces in VASP (36 atoms): 174 s on 32 vCPUs (AMD EPYC).", "LDA levels on a fine mesh in VASP (36 atoms): 373 s on 32 vCPUs (Intel Xeon).", "HSE06 single point in VASP, 3 runs (36 atoms): 2,292 to 5,244 s each on 32 vCPUs (AMD EPYC, Intel Xeon).", "dielectric-dependent hybrid single point in VASP (36 atoms): 2,048 s on 32 vCPUs (AMD EPYC)."]}